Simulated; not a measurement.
{"solid": "Pt8Al21", "about": "A crystal that was tested as a rival to conductors in their atomic layer deposition. It may be unstable, or no solid at these temperatures. It was relaxed from a database's structure, with no shaking. No other forms were searched, so this needn't be the lowest or the usual one.", "method": "Plane-wave PAW DFT, with no Hubbard U or spin–orbit coupling. rev-vdW-DF2 made the structures, and the other functionals are single points on those. Each energy had a search for lower electronic states, and is extrapolated to no smearing. optB88-vdW is close kin to rev-vdW-DF2, so their agreement shows little, and RPBE has no dispersion, which leaves layered and molecular crystals strained or unbound. Every functional's thermal terms come from rev-vdW-DF2's harmonic phonons (by phonopy), at a fixed volume, with no electronic, magnetic or configurational entropy. Melting, sublimation and other changes of phase are ignored.", "lab_check": "Against 26 measured enthalpies of formation of silicides and aluminides, the mean absolute error was 0.032 eV an atom (5.9% of the mean size) in rev-vdW-DF2, 0.046 (8.6%) in r²SCAN+rVV10, 0.049 (9.1%) in optB88-vdW and 0.026 (4.8%) in RPBE. In rev-vdW-DF2, 226 differences between them of over 0.1 eV an atom (0.29 on average) were 15% off, and 100% had the right sign. So rev-vdW-DF2 met our pass mark (0.07 eV an atom and 15%, with differences under 50% off and 85% right in sign). Other solids weren't checked.", "formation_in_eV_an_atom": {"from": "solid Pt and solid Al", "static_energy": {"rev-vdW-DF2": -0.758, "r²SCAN+rVV10": -0.794, "optB88-vdW": -0.781, "RPBE": -0.744}, "agreement_on_that": "The methods agree on the sign, and range over 0.05 eV an atom, or 6% of their mean.", "enthalpy_at_298_K": {"rev-vdW-DF2": -0.755, "r²SCAN+rVV10": -0.791, "optB88-vdW": -0.779, "RPBE": -0.742}, "free_energy_at_200_°C": {"rev-vdW-DF2": -0.74, "r²SCAN+rVV10": -0.775, "optB88-vdW": -0.763, "RPBE": -0.726}, "free_energy_at_300_°C": {"rev-vdW-DF2": -0.736, "r²SCAN+rVV10": -0.772, "optB88-vdW": -0.76, "RPBE": -0.723}, "free_energy_at_400_°C": {"rev-vdW-DF2": -0.733, "r²SCAN+rVV10": -0.768, "optB88-vdW": -0.756, "RPBE": -0.719}}, "in_rev-vdW-DF2": {"space_group": "I4_1/a (88)", "volume_in_Å³_an_atom": 15.71, "shortest_distances_in_Å": {"Al–Al": 2.663, "Al–Pt": 2.544}, "structure": {"cell": {"a_Å": 10.66, "b_Å": 10.66, "c_Å": 10.66, "alpha": 104.732, "beta": 104.732, "gamma": 119.433}, "fractional_positions": "Al 0.5000 0.5000 0.0000; Al 0.2500 0.7500 0.5000; Al 0.0470 0.1896 0.0370; Al 0.7600 0.2970 0.3574; Al 0.9396 0.4026 0.6426; Al 0.1526 0.0100 0.9630; Al 0.7030 0.0604 0.4630; Al 0.9900 0.9530 0.1426; Al 0.8104 0.8474 0.8574; Al 0.5974 0.2400 0.5370; Al 0.3035 0.1403 0.3408; Al 0.7127 0.5535 0.6631; Al 0.8903 0.0496 0.3369; Al 0.7996 0.9627 0.6592; Al 0.4465 0.1097 0.1592; Al 0.0373 0.6965 0.8369; Al 0.8597 0.2004 0.1631; Al 0.9504 0.2873 0.8408; Al 0.2553 0.2650 0.5721; Al 0.4332 0.5053 0.4904; Al 0.0150 0.9428 0.5096; Al 0.6928 0.6832 0.4279; Al 0.4947 0.9850 0.9279; Al 0.3168 0.7447 0.0096; Al 0.7350 0.3072 0.9904; Al 0.0572 0.5668 0.0721; Al 0.2610 0.4891 0.7914; Al 0.2196 0.5110 0.2719; Al 0.2391 0.9478 0.7281; Al 0.6978 0.4696 0.2086; Al 0.4890 0.7609 0.7086; Al 0.5304 0.7390 0.2281; Al 0.5109 0.3022 0.7719; Al 0.0522 0.7804 0.2914; Al 0.1806 0.2033 0.8384; Al 0.0922 0.4306 0.4772; Al 0.9533 0.6149 0.5228; Al 0.3649 0.3422 0.1616; Al 0.5694 0.0467 0.6616; Al 0.6578 0.8194 0.0228; Al 0.7967 0.6351 0.9772; Al 0.3851 0.9078 0.3384; Pt 0.3115 0.0349 0.5380; Pt 0.5236 0.5615 0.7766; Pt 0.7849 0.7470 0.2234; Pt 0.4970 0.7736 0.4620; Pt 0.4385 0.2151 0.9620; Pt 0.2264 0.6885 0.7234; Pt 0.9651 0.5030 0.2766; Pt 0.2530 0.4764 0.0380; Pt 0.6105 0.9937 0.1864; Pt 0.1740 0.8605 0.1168; Pt 0.7437 0.0573 0.8832; Pt 0.8073 0.4240 0.8136; Pt 0.1395 0.2563 0.3136; Pt 0.5760 0.3895 0.3832; Pt 0.0063 0.1927 0.6168; Pt 0.9427 0.8260 0.6864"}, "phonons": {"atoms_in_the_supercell": 58, "highest_in_cm⁻¹_with_no_LO–TO_splitting": 401, "zero_point_energy_in_eV_an_atom": 0.04, "entropy_at_298_K_in_J/K_a_mole_of_formula_units": 832.3}}, "run_times": ["rev-vdW-DF2 relaxation of a crystal (58 atoms): 28 s on 16 vCPUs (AMD EPYC).", "rev-vdW-DF2 single point, with a search for lower electronic states (58 atoms): 159 s on 16 vCPUs (AMD EPYC).", "r²SCAN+rVV10 single point, with a search for lower electronic states (58 atoms): 332 s on 16 vCPUs (AMD EPYC).", "optB88-vdW single point, with a search for lower electronic states (58 atoms): 220 s on 16 vCPUs (AMD EPYC).", "RPBE single point, with a search for lower electronic states (58 atoms): 121 s on 16 vCPUs (AMD EPYC).", "rev-vdW-DF2 forces for phonopy's finite displacements, in the DFT code (58 atoms): 479 s on 16 vCPUs (AMD EPYC)."]}